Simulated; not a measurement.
{"formula": "Sr2Pt4AuSb3", "space_group": "P-4m2", "property": "Mössbauer parameters", "of": {"nucleus": "121Sb"}, "method": {"name": "r²SCAN", "program": "dft", "known_error": "In our tests its isomer shifts missed 16 measured ones by 0.5 mm/s on average, and its quadrupole couplings missed 83 measured ones of various elements, three of them Sb's, by 10% in the median."}, "notes": ["The parameters are for atoms at rest. Velocities are for the γ ray of 37.13 keV. The coupling is eQVzz, for the ground level's tabulated quadrupole moment Q of −543 mb (Stone, IAEA, INDC(NDS)-0833, 2021). A site's number counts its element's sites in the structure's order.", "The isomer shift is against InSb, from the density at the nucleus by a straight line that is fitted to the measured shifts of 16 sites. In our tests that line put InSb itself at +0.47 mm/s, and not at zero. How well it ranks similar crystals hasn't been tested.", "Spin–orbit coupling is left out, which can move the gradients at and beside Pt, Au and Sb. In our tests it moved some heavy elements' by next to nothing, and Bi's in Bi₂Se₃ by over half."], "structure": {"cell": {"a": 4.68, "c": 10.419}, "sites": [["Sr", "2g", 0, 0.5, 0.2539], ["Pt", "1a", 0, 0, 0], ["Pt", "1b", 0.5, 0.5, 0], ["Pt", "2g", 0, 0.5, 0.6269], ["Au", "1c", 0.5, 0.5, 0.5], ["Sb", "1d", 0, 0, 0.5], ["Sb", "2g", 0, 0.5, 0.8743]], "relaxed_in": "r²SCAN", "starting_structure": "a calculated one from the Alexandria database"}, "values": {"sites": {"Sb1": {"isomer_shift_mm_per_s": 0.83, "quadrupole_coupling_mm_per_s": 3.18, "Vzz_1e21_V_per_m2": -7.24, "asymmetry": 0, "Vzz_axis": "along c"}, "Sb2": {"isomer_shift_mm_per_s": 1.7, "quadrupole_coupling_mm_per_s": 1.19, "Vzz_1e21_V_per_m2": -2.73, "asymmetry": 0.03, "Vzz_axis": "along c (towards a neighbouring Pt)"}}, "mean_isomer_shift_mm_per_s": 1.41}, "ground_state": {"method": "r²SCAN", "program": "dft", "energy_above_hull_meV_per_atom": 1, "magnetic_order": "none"}, "notes_on_the_results": {"notes": ["By Löwdin's projections, Sb1's valence shell holds 1.56 s and 3.53 p electrons, of which the p orbital along the axis of Vzz holds 1.20 electrons, and the two across it 1.17 each on average; Sb2's valence shell holds 1.53 s and 3.43 p electrons, of which the p orbital along the axis of Vzz holds 1.13 electrons, and the two across it 1.15 each on average. These counts move charge from anions to cations, so they compare only between sites with like neighbours, and to about 0.03 electron. In our tests an imbalance of under 0.2 electron followed the gradient poorly. In a few test crystals an s electron was worth about −19 mm/s of shift, and a p electron +1."]}, "run_times": {"this_property": ["r²SCAN single point with electric field gradients (10 atoms, 1,690 k-points): 28 s on 16 vCPUs (AMD EPYC).", "r²SCAN single point with electric field gradients (10 atoms, 784 k-points): 52 s on 4 vCPUs (AMD EPYC).", "r²SCAN single point (10 atoms, 384 k-points): 44 s on 4 vCPUs (AMD EPYC).", "Together these used 14 vCPU-minutes."]}}